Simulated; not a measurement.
{"formula": "BaPtSn", "space_group": "C2/m", "property": "band gap", "method": {"name": "HSE06, without phonons or spin–orbit coupling", "program": "dft", "known_error": "In our tests HSE06 closed several narrow gaps, of up to 0.3 eV, and an optical one of 0.75 eV. A zero can also be false where the real crystal has a lower symmetry."}, "structure": {"cell": {"a": 12.523, "b": 4.692, "c": 6.08, "beta": 99.7}, "sites": [["Ba", "4i", 0.1182, 0, 0.3278], ["Pt", "4i", 0.2044, 0, 0.8747], ["Sn", "4i", 0.3978, 0, 0.1662]], "relaxed_in": "r²SCAN", "starting_structure": "a calculated one from the Alexandria database"}, "values": {"band_gap_eV": 0.0, "band_gap_with_spin_orbit_eV": null}, "ground_state": {"method": "r²SCAN", "program": "dft", "energy_above_hull_meV_per_atom": 62, "band_gap_eV": 0.0, "band_gap_with_spin_orbit_eV": 0.0, "magnetic_order": "none"}, "notes_on_the_results": {"notes": ["HSE06 with spin–orbit coupling wasn't run, since so plain a metal would have no gap with it either.", "The remaining notes are on the crystal's structure and ground state.", "The crystal lies 62 meV per atom above another structure of this formula, one built by analogy with a form of BaPtGe, in space group P2_13."]}, "run_times": {"this_property": ["HSE06 single point with band energies (6 atoms, 100 k-points, bands at 6 k-points): 54 s on 16 vCPUs (Intel Xeon)."]}}